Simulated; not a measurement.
{"formula": "V2O5", "space_group": "Pmmn", "property": "point defect", "of": {"defect": "interstitial H"}, "method": {"name": "r²SCAN+rVV10 supercell at one k-point, searched from several starting structures in PBEsol, corrected for its size, and set against HSE06's band edges", "program": "VASP 6.6.1, with our DFT code for the band edges and the permittivity, and pydefect 0.10.1 for the correction", "known_error": "This sort of defect wasn't checked systematically, but donors' levels deeper than 0.1 eV were 0.4 eV from measured ones on average, and anion vacancies' 0.6 eV; formation energies were 0.5 eV off for Schottky and Frenkel pairs, nearly all in halides, and a like calculation of neutral oxygen vacancies was 0.8 eV off."}, "notes": ["Charges from +1 to −1 were calculated, in a supercell of 112 atoms whose images lie 11.0 Å apart. There, at one mean-value k-point, away from Γ, VASP relaxed eleven defect structures with PBEsol, and then, with r²SCAN+rVV10, the best at each charge that the defect held. A relaxation stops, often at its first step in the second functional, once it is predicted to gain under 4 meV more in the first or 8 meV in the second, and that gain is counted. One that runs out of steps may have up to 50 meV left. The size correction (after Kumagai and Oba) uses a static permittivity of 5 to 27 by axis.", "Only its likeliest places were calculated, so a lower one may have been missed. Only the nearest neighbours are listed, so longer bonds may be left out. In such a compound of V, HSE06's gap may be too wide as well as too narrow, and the levels' depths err with it. The edges' error also passes into the formation energies of charged states, and of those with a shallow or localised carrier.", "The remaining notes are on the crystal's structure and ground state.", "A real form can lie above another if it is made at high pressure or temperature. DFT can also misrank two forms, as r²SCAN puts rutile above anatase, and hcp Co above bcc.", "In our tests on thirteen oxides of pentavalent V, the gap in r²SCAN was from 13% narrower than the measured one to 30% wider, and more often wider."], "caution": "Some of these results are doubtful; see the notes after them.", "structure": {"origin_choice": 2, "cell": {"a": 3.535, "b": 11.564, "c": 4.222}, "sites": [["V", "4e", 0.25, 0.1018, 0.1118], ["O", "2a", 0.25, 0.25, 1.0064], ["O", "4e", 0.25, 0.1032, 0.4852], ["O", "4e", 0.25, 0.5687, 0.9962]], "relaxed_in": "r²SCAN+rVV10", "starting_structure": "a measured one from the Crystallography Open Database"}, "values": {"host_band_gap_eV": 3.26, "stable_charges": [1, 0], "transition_levels": [{"charges": "+1/0", "above_valence_band_eV": 2.46, "below_conduction_band_eV": 0.8}], "formation_energy_with_fermi_level_at_valence_band_top_eV": {"+1": -2.25, "0": 0.21}, "formation_energy_with_fermi_level_in_mid_gap_eV": -0.62, "growth_for_these_energies": {"favours_the_defect": "most", "chemical_potentials_from_elements_at_0_K_eV": {"H": -1.05}, "in_equilibrium_with": ["solid V₃O₇ from the Materials Project", "solid H₂O from the Materials Project"]}, "unpaired_electrons": {"+1": 0, "0": 1}, "capture_of_a_carrier": {"charge_before": 0, "captures": "hole", "zero_phonon_line_eV": 2.46, "relaxation_energy_eV": 0.29, "mean_phonon_energy_meV": 107, "huang_rhys_factor": 2.7, "classical_barrier_to_nonradiative_capture_eV": 4.07, "emission_peak_if_radiative_eV": 2.17, "emission_width_at_300_K_eV": 0.42}}, "ground_state": {"method": "r²SCAN+rVV10", "program": "our DFT code", "energy_above_hull_meV_per_atom": 13, "magnetic_order": "none"}, "notes_on_the_results": {"notes": ["Aligned by the mean electrostatic potential, HSE06's valence-band top lies 0.66 eV below r²SCAN+rVV10's, and its conduction-band bottom 0.59 eV above r²SCAN+rVV10's, whose gap is 2.01 eV with the supercell's settings. Unless it is said below, a deep level stays put while those edges move, so its depth changes by that edge's shift.", "At a charge of +1, it has 1 O at 0.98 Å. At a charge of 0, with one unpaired electron and 46% of the atoms' spin on two V, it has 1 O at 0.98 Å.", "From H₂ gas at 1000 K and 1 bar, whatever else that would form, H⁺ costs −2.59 eV with the Fermi level at the valence-band top.", "At a charge of 0 the defect can capture a hole from the valence-band top, which frees 2.46 eV. The atoms then move, by 0.8 amu^½ Å in mass-weighted distance, and give 0.29 eV to phonons, so the emission peaks at 2.17 eV. Of that relaxation, 0.20 eV is the correction for the cell's size, mostly for the ions' polarisation beyond it. The motion and its forces are only those within the cell. By the forces that set off that motion, the phonons' mean energy is 107 meV, and so the Huang–Rhys factor is 2.7. That makes the band 0.41 eV wide at half its height in the cold, and 0.42 eV at 300 K. The two states' parabolas cross 4.1 eV up, which is the classical barrier to capture without light. Any error in HSE06's gap passes into these energies. Stiff modes rule the phonons' mean energy, so the Huang–Rhys factor is a lower bound. The hole is taken from its band's edge, though by this method it first traps itself in this crystal, by 0.38 eV, which would lower the zero-phonon line by as much. In our tests in GaN, this method's emission peaks were 0.15 to 0.9 eV too low.", "With the Fermi level at the valence-band top, the formation energy is 5.90 eV at a charge of −1. By these runs that charge is never stable, and in a larger cell the defect may not keep it.", "H₂ and O₂ are taken as no richer than at 1000 K and 1 bar, and all else is at 0 K. Steam and hydrogen's other gaseous compounds are counted only as solids at 0 K, so in a crystal that hydrogen reduces easily the true formation energy is higher. With the Fermi level less than 2.25 eV above the valence-band top its energy is below zero, so it would form until it had pushed the Fermi level back.", "The remaining notes are on the crystal's structure and ground state.", "The crystal lies 13 meV per atom above another structure of this formula, one from our own calculations in space group P4/n."]}, "run_times": {"this_property": ["Our DFT code, r²SCAN single point, 2 runs (14 atoms): 7 s (48 k-points) and 10 s (224 k-points) on 4 vCPUs.", "Our DFT code, r²SCAN single point with band energies (14 atoms, 48 k-points, bands at 97 k-points): 6 s on 16 vCPUs (AMD EPYC).", "Our DFT code, r²SCAN single point with band energies, 3 runs (14 atoms): from 6 s (48 k-points, bands at 8 k-points) to 9 s (48 k-points, bands at 31 k-points) on 4 vCPUs (Intel Xeon), summing to 23 s.", "Our DFT code, HSE06 single point with band energies (14 atoms, 64 k-points, bands at 3 k-points): 33 s on 16 vCPUs (AMD EPYC).", "Our DFT code, r²SCAN DFPT Γ-point phonons, permittivity and Born charges with their ground state (14 atoms, 100 k-points, further k-points of its own for the field's response): 23 s on 16 vCPUs (AMD EPYC).", "pydefect, finite-size charge corrections, 13 runs: 3 to 4 s each on 4 vCPUs (AMD EPYC), summing to 42 s.", "Its runs, timed or not, include those on the perfect crystal, and any on an element, but not those behind its hull of competing phases."]}}